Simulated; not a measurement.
{"formula": "CaCeAg2Cl8", "space_group": "P2/m", "property": "electric field gradients and quadrupole couplings", "method": {"name": "r²SCAN+rVV10", "program": "dft", "known_error": "In our tests on 74 crystals, 83 quadrupole couplings of various elements lay typically 10% from the measured ones, and within 25% four times in five, though small ones can be far off."}, "notes": ["The gradients are for atoms at rest. Vzz is the tensor's principal value of largest size. A coupling is the size of eQVzz/h, for the isotope's tabulated quadrupole moment Q (Stone, IAEA, INDC(NDS)-0833, 2021). A site's number counts its element's sites in the structure's order.", "Spin–orbit coupling is left out, which can move the gradients at and beside Ce. In our tests it moved some heavy elements' by next to nothing, and Bi's in Bi₂Se₃ by over half.", "The remaining notes are on the crystal's structure and ground state.", "r²SCAN+rVV10 puts Cu's and Ag's filled d levels too high, so such a compound's gap is typically 1 to 2 eV too narrow, and can close."], "values": {"sites": {"Ag": {"Vzz_1e21_V_per_m2": 4.33, "asymmetry": 0.12}, "Ca": {"Vzz_1e21_V_per_m2": -3.09, "asymmetry": 0.43, "isotope": "43Ca", "quadrupole_coupling_size_MHz": 3.05, "highest_NQR_line_MHz": 0.64}, "Ce": {"Vzz_1e21_V_per_m2": null}, "Cl1": {"Vzz_1e21_V_per_m2": -6.95, "asymmetry": 0.28, "Vzz_axis": "at 85° to its shortest bond (to Ag)", "isotope": "35Cl", "quadrupole_coupling_size_MHz": 13.7, "highest_NQR_line_MHz": 6.96}, "Cl2": {"Vzz_1e21_V_per_m2": -6.05, "asymmetry": 0.41, "Vzz_axis": "at 81° to its shortest bond (to Ce)", "isotope": "35Cl", "quadrupole_coupling_size_MHz": 12.0, "highest_NQR_line_MHz": 6.14}, "Cl3": {"Vzz_1e21_V_per_m2": -5.44, "asymmetry": 0.79, "Vzz_axis": "at 85° to its shortest bond (to Ce)", "isotope": "35Cl", "quadrupole_coupling_size_MHz": 10.8, "highest_NQR_line_MHz": 5.91}}}, "structure": {"cell": {"a": 6.105, "b": 8.142, "c": 6.38, "beta": 92.47}, "sites": [["Ag", "2i", 0, 0.2413, 0], ["Ca", "1g", 0.5, 0, 0.5], ["Ce", "1h", 0.5, 0.5, 0.5], ["Cl", "2m", 0.2403, 0, 0.158], ["Cl", "2n", 0.2371, 0.5, 0.162], ["Cl", "4o", 0.2623, 0.2598, 0.6561]], "relaxed_in": "r²SCAN+rVV10", "starting_structure": "a calculated one from the Alexandria database"}, "ground_state": {"method": "r²SCAN+rVV10", "program": "dft", "energy_above_hull_meV_per_atom": 40, "magnetic_order": "none"}, "notes_on_the_results": {"notes": ["In 10²¹ V/m², Vzz comes out as +6.67 (asymmetry 0.04) at Ce. That isn't given as a value, since the f shell may be partly filled, and this calculation can't be relied on for which of its orbitals are filled.", "By Löwdin's projections, Cl1's p orbital along the axis of Vzz holds 1.93 electrons, and the two across it 1.83 each on average; Cl2's p orbital along the axis of Vzz holds 1.87 electrons, and the two across it 1.77 each on average; Cl3's p orbital along the axis of Vzz holds 1.87 electrons, and the two across it 1.77 each on average. These counts move charge from anions to cations, so they compare only between sites with like neighbours, and to about 0.03 electron. In our tests an imbalance of under 0.2 electron followed the gradient poorly."]}, "run_times": {"this_property": ["r²SCAN+rVV10 single point with electric field gradients (12 atoms, 120 k-points): 27 s on 16 vCPUs (Intel Xeon).", "r²SCAN+rVV10 single point (12 atoms, 120 k-points): 24 s on 16 vCPUs (Intel Xeon).", "Together these used 14 vCPU-minutes."]}}